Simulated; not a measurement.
{"material": "amorphous SiO₂ on GaSb", "family": "amorphous insulators on silicon, germanium and other cubic channels", "design": {"channel": "GaSb", "host": "Si", "guest": null, "share": 0.4, "nitrogen": 0}, "what": "one periodic stack of amorphous SiO₂ and GaSb(001), with two interfaces", "formula": "Ga48O128Sb40Si58", "method": "A stack is periodic, with two abrupt interfaces on GaSb(001), and has no native oxide, interlayer, hydrogen or fixed charge. Both of the channel's faces end in Ga. The insulator has just enough extra anions to take the electrons of the faces' cut bonds. The insulator was melted and quenched between the faces by the learned potential PET-MAD, with every mass set to 25 u, under restraints that keep the channel whole, its back bonds free of anions, the anions apart and the film unpolarised. Then r²SCAN relaxed it for up to about eight steps at one k-point, with the channel's inner planes held, and lined up the two sides by the potentials at their atoms. The insulator's edges are medians over 6 cells of the glass alone, which PET-MAD quenched and r²SCAN relaxed. They are from PBE0 with 1/ε∞ of exact exchange, in one snapshot of PET-MAD's zero-point and 300 K vibrations. The channel's edges are HSE06's at r²SCAN's lattice, with the valence edge raised as spin–orbit coupling raises r²SCAN's. The code is our DFT code, but for the channel's lattice and spin–orbit shift and the glass's ε∞, which are VASP's.", "check_against_measurements": {"summary": "This method failed its check, against internal photoemission from one group on 12 channels and photoemission from seven groups on silicon. Between channels, a change in the insulator's conduction edge over the channel's valence edge was 0.68 eV off (root mean square), where 0.5 was allowed and predicting no change gives 0.70. A change of insulator was 0.69 eV off for electrons, against 0.64, and 0.87 for holes, against 0.92. Without silica, both were about twice as far off as predicting no change. Against internal photoemission, the conduction edges of insulators other than silica lay 0.5 eV too low on silicon, on average, and 0.5 eV too high on germanium. Barriers for holes were 0.7 eV too high on average, and Al₂O₃'s and HfO₂'s on silicon 0.9 to 2.3 eV too high. Nine of the alloy channels weren't compared, SiGe among them. The channel's gap, which the barrier for electrons subtracts, is unchecked, as are the density, the permittivity and the bonds.", "properties": {}}, "caveats": ["The potential feels no long-range field, and it sets where the ions near the interface end up, and so the interface's dipole. Melting eight pairs again in r²SCAN moved their mean barriers by up to 0.7 eV, and the standard errors leave that out.", "A stack has a gap if r²SCAN gives it over 0.3 eV at its one k-point. The others are averaged in, and the mean is unsound if they are the majority.", "By our own rule, a cell is partly crystallised if its cations' strongest Bragg peak is over half a perfect crystal's. Glassy ones have 0.15 to 0.4 of it, and some lie between.", "The hybrid's gaps of these glasses can miss those of real films by about 2 eV either way. Silica's is 9.9 eV against a measured 8.9 (Afanas'ev and Stesmans, 2000)."], "this_stack": {"electron_barrier_ev": 3.497, "hole_barrier_ev": 5.816, "r2scan_gap_at_one_k_point_ev": 0.99}, "mean_of_all_stacks": {"electron_barrier_ev": 3.884, "hole_barrier_ev": 5.429, "percent_with_a_gap": 70.0}, "partly_crystallised": false, "strongest_bragg_peak_of_the_cations": 0.167, "mean_atom_of_the_channel_faces": {"bonds_to_insulator_anions": 1.812, "bonds_to_insulator_cations": 0.062, "bonds_along_the_face": 0.0, "share_with_under_four_bonds": 0.25}, "largest_force_left_ev_angstrom": 0.483, "quench_ps": 13.8, "structure_from_learned_potential": {"lattice_angstrom": [[12.272, 0.0, 0.0], [0.0, 12.272, 0.0], [0.0, 0.0, 34.853]], "sites_fractional": [["Ga", 0.9931, 0.9918, 0.436], ["Ga", 0.2642, 0.2836, 0.4443], ["Ga", 0.0066, 0.5369, 0.4401], ["Ga", 0.2758, 0.7834, 0.4371], ["Ga", 0.4735, 0.9887, 0.4339], ["Ga", 0.7332, 0.2127, 0.4212], ["Ga", 0.5119, 0.526, 0.4361], ["Ga", 0.7795, 0.8045, 0.4422], ["Sb", 0.1216, 0.3893, 0.4004], ["Sb", 0.3637, 0.1394, 0.396], ["Sb", 0.1286, 0.8771, 0.3945], ["Sb", 0.3725, 0.6298, 0.394], ["Sb", 0.621, 0.3778, 0.3962], ["Sb", 0.8945, 0.1264, 0.3878], ["Sb", 0.6274, 0.885, 0.3959], ["Sb", 0.8639, 0.639, 0.3985], ["Ga", 0.0113, 0.2623, 0.3501], ["Ga", 0.2493, 0.0032, 0.3519], ["Ga", 0.9999, 0.7507, 0.353], ["Ga", 0.2515, 0.5007, 0.3518], ["Ga", 0.4964, 0.2508, 0.3515], ["Ga", 0.7523, 0.0011, 0.3508], ["Ga", 0.5067, 0.7544, 0.3528], ["Ga", 0.7534, 0.5031, 0.3528], ["Sb", 0.125, 0.125, 0.3081], ["Sb", 0.375, 0.375, 0.3081], ["Sb", 0.125, 0.625, 0.3081], ["Sb", 0.375, 0.875, 0.3081], ["Sb", 0.625, 0.125, 0.3081], ["Sb", 0.875, 0.375, 0.3081], ["Sb", 0.625, 0.625, 0.3081], ["Sb", 0.875, 0.875, 0.3081], ["Ga", 0.0, 0.0, 0.2641], ["Ga", 0.25, 0.25, 0.2641], ["Ga", 0.0, 0.5, 0.2641], ["Ga", 0.25, 0.75, 0.2641], ["Ga", 0.5, 0.0, 0.2641], ["Ga", 0.75, 0.25, 0.2641], ["Ga", 0.5, 0.5, 0.2641], ["Ga", 0.75, 0.75, 0.2641], ["Sb", 0.125, 0.375, 0.2201], ["Sb", 0.375, 0.125, 0.2201], ["Sb", 0.125, 0.875, 0.2201], ["Sb", 0.375, 0.625, 0.2201], ["Sb", 0.625, 0.375, 0.2201], ["Sb", 0.875, 0.125, 0.2201], ["Sb", 0.625, 0.875, 0.2201], ["Sb", 0.875, 0.625, 0.2201], ["Ga", 0.0, 0.25, 0.1761], ["Ga", 0.25, 0.0, 0.1761], ["Ga", 0.0, 0.75, 0.1761], ["Ga", 0.25, 0.5, 0.1761], ["Ga", 0.5, 0.25, 0.1761], ["Ga", 0.75, 0.0, 0.1761], ["Ga", 0.5, 0.75, 0.1761], ["Ga", 0.75, 0.5, 0.1761], ["Sb", 0.125, 0.125, 0.132], ["Sb", 0.375, 0.375, 0.132], ["Sb", 0.125, 0.625, 0.132], ["Sb", 0.375, 0.875, 0.132], ["Sb", 0.625, 0.125, 0.132], ["Sb", 0.875, 0.375, 0.132], ["Sb", 0.625, 0.625, 0.132], ["Sb", 0.875, 0.875, 0.132], ["Ga", 0.9962, 0.0041, 0.0845], ["Ga", 0.2464, 0.2523, 0.0865], ["Ga", 0.9983, 0.5024, 0.0864], ["Ga", 0.2414, 0.7592, 0.0861], ["Ga", 0.4978, 0.9965, 0.0858], ["Ga", 0.758, 0.2389, 0.0865], ["Ga", 0.505, 0.4957, 0.0919], ["Ga", 0.7517, 0.7481, 0.088], ["Sb", 0.1227, 0.3784, 0.0413], ["Sb", 0.3655, 0.1209, 0.0437], ["Sb", 0.1335, 0.8954, 0.0407], ["Sb", 0.3893, 0.6288, 0.0512], ["Sb", 0.6317, 0.3781, 0.0501], ["Sb", 0.8807, 0.1304, 0.0373], ["Sb", 0.6278, 0.8685, 0.0435], ["Sb", 0.8841, 0.6376, 0.044], ["Ga", 0.0542, 0.2376, 0.9836], ["Ga", 0.214, 0.0661, 0.9859], ["Ga", 0.9792, 0.8032, 0.999], ["Ga", 0.2869, 0.4918, 0.0077], ["Ga", 0.4964, 0.2615, 0.0094], ["Ga", 0.7699, 0.9725, 0.9976], ["Ga", 0.5488, 0.6953, 0.0035], ["Ga", 0.745, 0.5146, 0.0056], ["O", 0.9833, 0.2293, 0.5244], ["O", 0.0162, 0.9341, 0.7551], ["O", 0.7967, 0.4712, 0.8298], ["O", 0.4072, 0.4957, 0.7787], ["Si", 0.5714, 0.2284, 0.539], ["Si", 0.3842, 0.199, 0.7918], ["Si", 0.4325, 0.0293, 0.732], ["O", 0.0563, 0.0471, 0.6941], ["O", 0.9889, 0.0303, 0.5494], ["O", 0.987, 0.3872, 0.8388], ["O", 0.3826, 0.909, 0.8851], ["O", 0.0529, 0.2592, 0.6705], ["Si", 0.3458, 0.6768, 0.9408], ["O", 0.2885, 0.0104, 0.9456], ["O", 0.5238, 0.7481, 0.8764], ["O", 0.6981, 0.6713, 0.7027], ["O", 0.4216, 0.4248, 0.876], ["Si", 0.5301, 0.6495, 0.5142], ["Si", 0.9305, 0.7141, 0.5751], ["Si", 0.8143, 0.1857, 0.8252], ["Si", 0.8674, 0.3942, 0.8591], ["O", 0.5445, 0.7849, 0.6738], ["O", 0.1062, 0.587, 0.7767], ["Si", 0.4431, 0.7098, 0.6838], ["O", 0.5018, 0.1174, 0.5486], ["Si", 0.7317, 0.5813, 0.8197], ["Si", 0.5003, 0.8436, 0.7766], ["O", 0.3254, 0.3026, 0.7712], ["O", 0.6677, 0.1943, 0.51], ["O", 0.2113, 0.2238, 0.9698], ["O", 0.022, 0.2972, 0.5971], ["Si", 0.0733, 0.3468, 0.6359], ["Si", 0.5939, 0.287, 0.8194], ["Si", 0.8543, 0.9909, 0.8757], ["O", 0.761, 0.6229, 0.7756], ["O", 0.404, 0.6162, 0.5202], ["O", 0.0408, 0.4236, 0.5377], ["Si", 0.7972, 0.7414, 0.8877], ["O", 0.5409, 0.7808, 0.5066], ["Si", 0.0103, 0.6487, 0.93], ["O", 0.9008, 0.2339, 0.7934], ["O", 0.5061, 0.8847, 0.8207], ["Si", 0.4718, 0.4519, 0.672], ["Si", 0.6848, 0.6917, 0.5782], ["O", 0.3152, 0.969, 0.7364], ["O", 0.7471, 0.7785, 0.4919], ["O", 0.0129, 0.6185, 0.5638], ["O", 0.9001, 0.883, 0.4422], ["Si", 0.5007, 0.8759, 0.868], ["O", 0.5235, 0.9427, 0.746], ["O", 0.2262, 0.4648, 0.7349], ["O", 0.6017, 0.4305, 0.6719], ["Si", 0.2848, 0.6734, 0.5221], ["O", 0.4422, 0.0719, 0.6876], ["O", 0.1289, 0.1083, 0.6257], ["O", 0.3043, 0.8, 0.9461], ["Si", 0.3517, 0.2949, 0.5244], ["O", 0.3809, 0.7932, 0.7663], ["O", 0.3974, 0.2297, 0.9309], ["O", 0.9813, 0.9951, 0.8881], ["O", 0.1012, 0.912, 0.5995], ["O", 0.239, 0.1601, 0.6882], ["Si", 0.7392, 0.3453, 0.5915], ["Si", 0.1018, 0.4782, 0.7502], ["O", 0.6898, 0.0918, 0.4459], ["O", 0.2962, 0.7778, 0.5515], ["O", 0.8256, 0.2685, 0.8613], ["O", 0.5864, 0.5495, 0.897], ["O", 0.9861, 0.535, 0.9523], ["O", 0.7777, 0.8138, 0.6591], ["O", 0.1468, 0.9046, 0.5252], ["Si", 0.0726, 0.5496, 0.5308], ["Si", 0.1038, 0.984, 0.8728], ["O", 0.4141, 0.4048, 0.6336], ["Si", 0.7107, 0.0806, 0.4919], ["O", 0.6143, 0.3608, 0.857], ["O", 0.7762, 0.0521, 0.9054], ["O", 0.444, 0.1355, 0.7577], ["O", 0.2734, 0.9979, 0.575], ["Si", 0.0468, 0.9144, 0.5561], ["O", 0.45, 0.5872, 0.6713], ["O", 0.9174, 0.6458, 0.6765], ["O", 0.0505, 0.738, 0.9595], ["Si", 0.342, 0.4156, 0.7489], ["O", 0.9047, 0.6884, 0.9053], ["O", 0.1709, 0.0971, 0.8755], ["O", 0.4846, 0.0805, 0.4746], ["O", 0.6564, 0.9889, 0.9627], ["O", 0.3661, 0.9536, 0.5145], ["O", 0.5988, 0.5584, 0.8164], ["O", 0.0181, 0.765, 0.8078], ["Si", 0.7226, 0.4177, 0.6535], ["O", 0.5745, 0.5797, 0.4775], ["O", 0.3236, 0.6429, 0.8964], ["Si", 0.3063, 0.3009, 0.9536], ["Si", 0.6573, 0.8403, 0.5174], ["Si", 0.3243, 0.3203, 0.6154], ["O", 0.6518, 0.6797, 0.6234], ["O", 0.7193, 0.4689, 0.6091], ["Si", 0.6516, 0.0317, 0.9197], ["Si", 0.547, 0.4254, 0.8902], ["O", 0.3601, 0.1974, 0.6292], ["O", 0.9595, 0.8187, 0.5485], ["Si", 0.9645, 0.1041, 0.5119], ["O", 0.2912, 0.5895, 0.9678], ["Si", 0.5768, 0.6747, 0.9104], ["O", 0.2916, 0.1243, 0.8115], ["O", 0.8696, 0.4439, 0.9009], ["Si", 0.6711, 0.739, 0.6642], ["Si", 0.069, 0.8799, 0.7922], ["O", 0.4147, 0.4034, 0.7098], ["Si", 0.1298, 0.6946, 0.8001], ["O", 0.8108, 0.662, 0.5707], ["Si", 0.9709, 0.3246, 0.5559], ["O", 0.6568, 0.9699, 0.5085], ["Si", 0.5395, 0.4922, 0.7818], ["O", 0.5918, 0.9523, 0.8881], ["Si", 0.213, 0.6104, 0.8742], ["O", 0.3362, 0.76, 0.6995], ["Si", 0.9137, 0.425, 0.9449], ["O", 0.5835, 0.3682, 0.7822], ["O", 0.8187, 0.8643, 0.8723], ["O", 0.5787, 0.5529, 0.7426], ["O", 0.4836, 0.6871, 0.9461], ["O", 0.0659, 0.0894, 0.9877], ["Si", 0.1951, 0.9997, 0.6123], ["O", 0.9866, 0.3161, 0.9471], ["O", 0.4764, 0.2288, 0.8229], ["O", 0.6035, 0.619, 0.5518], ["Si", 0.9399, 0.5167, 0.6799], ["Si", 0.9044, 0.7687, 0.6607], ["O", 0.3904, 0.8704, 0.4345], ["Si", 0.2711, 0.905, 0.5416], ["Si", 0.0562, 0.9236, 0.7103], ["Si", 0.4186, 0.0747, 0.5143], ["O", 0.6422, 0.6, 0.9837], ["O", 0.8638, 0.8733, 0.9791], ["O", 0.7588, 0.6759, 0.8493], ["Si", 0.2888, 0.9062, 0.9187], ["Si", 0.3367, 0.106, 0.6626], ["O", 0.1689, 0.857, 0.7087], ["O", 0.3221, 0.3266, 0.5685], ["O", 0.9488, 0.7599, 0.6177], ["O", 0.6892, 0.1997, 0.8107], ["Si", 0.5272, 0.2383, 0.943], ["O", 0.8421, 0.0595, 0.8352], ["O", 0.3677, 0.3681, 0.9885], ["O", 0.031, 0.5783, 0.4876], ["O", 0.5667, 0.3592, 0.9292], ["O", 0.0979, 0.9598, 0.8262], ["O", 0.3216, 0.1672, 0.5148], ["O", 0.2668, 0.283, 0.8579], ["O", 0.2436, 0.716, 0.4811], ["O", 0.2012, 0.5776, 0.5355], ["O", 0.0132, 0.5007, 0.7174], ["O", 0.6955, 0.7288, 0.9177], ["O", 0.0111, 0.4611, 0.6453], ["Si", 0.012, 0.2998, 0.8051], ["O", 0.1733, 0.8928, 0.895], ["O", 0.5949, 0.7571, 0.7643], ["O", 0.2918, 0.357, 0.4884], ["Si", 0.1161, 0.1437, 0.6712], ["O", 0.2087, 0.6839, 0.8355], ["O", 0.0403, 0.0766, 0.4753], ["Si", 0.2803, 0.84, 0.7368], ["O", 0.0979, 0.2091, 0.8179], ["O", 0.2046, 0.3593, 0.6301], ["O", 0.1822, 0.8057, 0.7755], ["O", 0.7539, 0.296, 0.6356], ["Si", 0.2944, 0.3945, 0.8793], ["O", 0.2876, 0.99, 0.646], ["O", 0.673, 0.8181, 0.5633], ["O", 0.2237, 0.4874, 0.8583], ["O", 0.84, 0.3438, 0.5617], ["O", 0.0646, 0.3676, 0.7702], ["Si", 0.6622, 0.655, 0.747], ["O", 0.4836, 0.3112, 0.519], ["O", 0.8187, 0.4611, 0.6811], ["O", 0.6305, 0.2913, 0.5736], ["O", 0.2556, 0.3881, 0.9236], ["O", 0.8399, 0.0814, 0.4992], ["O", 0.8107, 0.4211, 0.9728], ["O", 0.9681, 0.8563, 0.6858], ["Si", 0.2055, 0.1782, 0.8416], ["O", 0.5896, 0.1483, 0.9175], ["O", 0.1044, 0.627, 0.898]]}, "structure_after_r2scan": {"lattice_angstrom": [[12.272, 0.0, 0.0], [0.0, 12.272, 0.0], [0.0, 0.0, 34.853]], "sites_fractional": [["Ga", 0.9905, 0.9795, 0.4381], ["Ga", 0.2596, 0.2692, 0.4424], ["Ga", 0.006, 0.5263, 0.4368], ["Ga", 0.2783, 0.77, 0.4379], ["Ga", 0.4711, 0.9786, 0.4346], ["Ga", 0.7335, 0.2028, 0.4226], ["Ga", 0.5098, 0.5133, 0.4345], ["Ga", 0.7854, 0.7921, 0.4444], ["Sb", 0.1234, 0.3814, 0.3993], ["Sb", 0.3669, 0.1309, 0.396], ["Sb", 0.13, 0.8715, 0.3968], ["Sb", 0.3748, 0.6244, 0.3934], ["Sb", 0.6249, 0.3699, 0.3965], ["Sb", 0.894, 0.1159, 0.3891], ["Sb", 0.6308, 0.8798, 0.3985], ["Sb", 0.8659, 0.6361, 0.3976], ["Ga", 0.0058, 0.2565, 0.3503], ["Ga", 0.2458, 0.9996, 0.352], ["Ga", 0.0016, 0.7512, 0.3526], ["Ga", 0.2509, 0.4986, 0.3512], ["Ga", 0.4954, 0.2489, 0.3513], ["Ga", 0.7479, 0.9972, 0.351], ["Ga", 0.5086, 0.7548, 0.3531], ["Ga", 0.7519, 0.5011, 0.3522], ["Sb", 0.125, 0.125, 0.3081], ["Sb", 0.375, 0.375, 0.3081], ["Sb", 0.125, 0.625, 0.3081], ["Sb", 0.375, 0.875, 0.3081], ["Sb", 0.625, 0.125, 0.3081], ["Sb", 0.875, 0.375, 0.3081], ["Sb", 0.625, 0.625, 0.3081], ["Sb", 0.875, 0.875, 0.3081], ["Ga", 0.0, 0.0, 0.2641], ["Ga", 0.25, 0.25, 0.2641], ["Ga", 0.0, 0.5, 0.2641], ["Ga", 0.25, 0.75, 0.2641], ["Ga", 0.5, 0.0, 0.2641], ["Ga", 0.75, 0.25, 0.2641], ["Ga", 0.5, 0.5, 0.2641], ["Ga", 0.75, 0.75, 0.2641], ["Sb", 0.125, 0.375, 0.2201], ["Sb", 0.375, 0.125, 0.2201], ["Sb", 0.125, 0.875, 0.2201], ["Sb", 0.375, 0.625, 0.2201], ["Sb", 0.625, 0.375, 0.2201], ["Sb", 0.875, 0.125, 0.2201], ["Sb", 0.625, 0.875, 0.2201], ["Sb", 0.875, 0.625, 0.2201], ["Ga", 0.0, 0.25, 0.1761], ["Ga", 0.25, 0.0, 0.1761], ["Ga", 0.0, 0.75, 0.1761], ["Ga", 0.25, 0.5, 0.1761], ["Ga", 0.5, 0.25, 0.1761], ["Ga", 0.75, 0.0, 0.1761], ["Ga", 0.5, 0.75, 0.1761], ["Ga", 0.75, 0.5, 0.1761], ["Sb", 0.125, 0.125, 0.132], ["Sb", 0.375, 0.375, 0.132], ["Sb", 0.125, 0.625, 0.132], ["Sb", 0.375, 0.875, 0.132], ["Sb", 0.625, 0.125, 0.132], ["Sb", 0.875, 0.375, 0.132], ["Sb", 0.625, 0.625, 0.132], ["Sb", 0.875, 0.875, 0.132], ["Ga", 0.0019, 0.9935, 0.0878], ["Ga", 0.2465, 0.2524, 0.0875], ["Ga", 0.9933, 0.5084, 0.0878], ["Ga", 0.2465, 0.7562, 0.0863], ["Ga", 0.4946, 0.0002, 0.0874], ["Ga", 0.7619, 0.2432, 0.0857], ["Ga", 0.5059, 0.4948, 0.0921], ["Ga", 0.7495, 0.7489, 0.0887], ["Sb", 0.1199, 0.3844, 0.0445], ["Sb", 0.3609, 0.1183, 0.0441], ["Sb", 0.1215, 0.8811, 0.039], ["Sb", 0.3831, 0.62, 0.0499], ["Sb", 0.6252, 0.3718, 0.0484], ["Sb", 0.8805, 0.0965, 0.0364], ["Sb", 0.6164, 0.8644, 0.0452], ["Sb", 0.8734, 0.6327, 0.0434], ["Ga", 0.0501, 0.2614, 0.9881], ["Ga", 0.1932, 0.0504, 0.9947], ["Ga", 0.9637, 0.7869, 0.9983], ["Ga", 0.2806, 0.4824, 0.0071], ["Ga", 0.4898, 0.2542, 0.0085], ["Ga", 0.7489, 0.9486, 0.9946], ["Ga", 0.5371, 0.6939, 0.0046], ["Ga", 0.7319, 0.5117, 0.0055], ["O", 0.9689, 0.2285, 0.523], ["O", 0.001, 0.9189, 0.7541], ["O", 0.7659, 0.4529, 0.8294], ["O", 0.3751, 0.4832, 0.7769], ["Si", 0.5516, 0.1946, 0.5436], ["Si", 0.3561, 0.187, 0.7896], ["Si", 0.4118, 0.0163, 0.7306], ["O", 0.0345, 0.0321, 0.6925], ["O", 0.9817, 0.0311, 0.5494], ["O", 0.9595, 0.371, 0.8368], ["O", 0.3585, 0.9062, 0.8886], ["O", 0.0319, 0.2452, 0.6705], ["Si", 0.3242, 0.6674, 0.9404], ["O", 0.2442, 0.998, 0.9489], ["O", 0.4938, 0.7412, 0.8746], ["O", 0.6776, 0.6639, 0.7038], ["O", 0.3898, 0.4123, 0.8767], ["Si", 0.5166, 0.6295, 0.5147], ["Si", 0.911, 0.7093, 0.5741], ["Si", 0.7842, 0.1737, 0.8227], ["Si", 0.8411, 0.378, 0.8578], ["O", 0.5231, 0.7668, 0.6726], ["O", 0.0853, 0.5661, 0.7762], ["Si", 0.4217, 0.6905, 0.6816], ["O", 0.4804, 0.0841, 0.5522], ["Si", 0.7028, 0.5637, 0.8187], ["Si", 0.4799, 0.835, 0.7765], ["O", 0.2954, 0.2894, 0.7693], ["O", 0.6525, 0.1654, 0.5165], ["O", 0.1901, 0.203, 0.9734], ["O", 0.0018, 0.2826, 0.5969], ["Si", 0.0518, 0.3327, 0.6356], ["Si", 0.5646, 0.2806, 0.8162], ["Si", 0.8285, 0.9753, 0.8716], ["O", 0.7337, 0.6024, 0.7748], ["O", 0.3903, 0.6002, 0.5224], ["O", 0.0037, 0.4272, 0.5433], ["Si", 0.77, 0.7288, 0.8853], ["O", 0.5316, 0.76, 0.5065], ["Si", 0.9889, 0.6453, 0.9268], ["O", 0.8728, 0.2197, 0.7914], ["O", 0.4721, 0.88, 0.8204], ["Si", 0.4488, 0.4341, 0.6705], ["Si", 0.6707, 0.6726, 0.5782], ["O", 0.2964, 0.9529, 0.7353], ["O", 0.7383, 0.7506, 0.4917], ["O", 0.0058, 0.6324, 0.5585], ["O", 0.8962, 0.8803, 0.4546], ["Si", 0.4713, 0.8701, 0.8676], ["O", 0.5046, 0.934, 0.7461], ["O", 0.1982, 0.4472, 0.7314], ["O", 0.5784, 0.4126, 0.6735], ["Si", 0.2697, 0.654, 0.5222], ["O", 0.4213, 0.0577, 0.6863], ["O", 0.1118, 0.0971, 0.6249], ["O", 0.2819, 0.79, 0.9475], ["Si", 0.3344, 0.2696, 0.5253], ["O", 0.3663, 0.7776, 0.7632], ["O", 0.3781, 0.2067, 0.9332], ["O", 0.9569, 0.9764, 0.8821], ["O", 0.0739, 0.9024, 0.6005], ["O", 0.2176, 0.1443, 0.6885], ["Si", 0.7152, 0.3178, 0.5941], ["Si", 0.0758, 0.4606, 0.7483], ["O", 0.6763, 0.0886, 0.4479], ["O", 0.2728, 0.7554, 0.5534], ["O", 0.7978, 0.2526, 0.8598], ["O", 0.5563, 0.5397, 0.8949], ["O", 0.972, 0.5283, 0.9475], ["O", 0.757, 0.8012, 0.6583], ["O", 0.1209, 0.8816, 0.5268], ["Si", 0.0539, 0.5425, 0.5295], ["Si", 0.0827, 0.9669, 0.8702], ["O", 0.3933, 0.3855, 0.6323], ["Si", 0.702, 0.0643, 0.4927], ["O", 0.5827, 0.3516, 0.8547], ["O", 0.7572, 0.0344, 0.9041], ["O", 0.4172, 0.1237, 0.756], ["O", 0.2521, 0.974, 0.5754], ["Si", 0.0218, 0.9083, 0.5566], ["O", 0.4267, 0.5686, 0.6687], ["O", 0.8923, 0.6318, 0.6758], ["O", 0.034, 0.7296, 0.9574], ["Si", 0.3141, 0.4011, 0.7464], ["O", 0.8767, 0.683, 0.9057], ["O", 0.1459, 0.082, 0.8743], ["O", 0.4708, 0.0592, 0.4785], ["O", 0.6357, 0.9723, 0.9608], ["O", 0.3412, 0.9292, 0.5147], ["O", 0.5687, 0.5473, 0.8155], ["O", 0.0049, 0.7476, 0.8063], ["Si", 0.6983, 0.3995, 0.6542], ["O", 0.5602, 0.5545, 0.4797], ["O", 0.2979, 0.6361, 0.8961], ["Si", 0.2872, 0.278, 0.9555], ["Si", 0.6499, 0.8178, 0.516], ["Si", 0.3006, 0.3037, 0.6145], ["O", 0.6366, 0.6611, 0.6236], ["O", 0.6909, 0.4438, 0.6094], ["Si", 0.6316, 0.0183, 0.9179], ["Si", 0.5171, 0.4153, 0.8883], ["O", 0.3361, 0.1812, 0.6287], ["O", 0.9214, 0.8246, 0.5514], ["Si", 0.9555, 0.1014, 0.5111], ["O", 0.2724, 0.5761, 0.9666], ["Si", 0.548, 0.666, 0.9078], ["O", 0.2658, 0.1124, 0.8106], ["O", 0.8479, 0.427, 0.8997], ["Si", 0.6517, 0.7245, 0.6637], ["Si", 0.0556, 0.8615, 0.79], ["O", 0.3906, 0.3882, 0.7086], ["Si", 0.1146, 0.6752, 0.7976], ["O", 0.7979, 0.642, 0.5724], ["Si", 0.9469, 0.3155, 0.5566], ["O", 0.6557, 0.9468, 0.5064], ["Si", 0.5073, 0.4866, 0.7798], ["O", 0.5676, 0.9433, 0.8864], ["Si", 0.1897, 0.6018, 0.873], ["O", 0.3147, 0.7408, 0.6974], ["Si", 0.8975, 0.4191, 0.9432], ["O", 0.5547, 0.3632, 0.7794], ["O", 0.7896, 0.8499, 0.8679], ["O", 0.5421, 0.5571, 0.7422], ["O", 0.4613, 0.6765, 0.9447], ["O", 0.0234, 0.1219, 0.0061], ["Si", 0.1728, 0.9848, 0.612], ["O", 0.9722, 0.3114, 0.9484], ["O", 0.448, 0.2211, 0.8204], ["O", 0.5886, 0.5994, 0.5528], ["Si", 0.9143, 0.5031, 0.679], ["Si", 0.8833, 0.755, 0.6598], ["O", 0.3937, 0.856, 0.437], ["Si", 0.2467, 0.8811, 0.5419], ["Si", 0.0369, 0.9087, 0.7087], ["Si", 0.3984, 0.0484, 0.5163], ["O", 0.6322, 0.6023, 0.9847], ["O", 0.8572, 0.8673, 0.9766], ["O", 0.7348, 0.6567, 0.8483], ["Si", 0.2602, 0.8969, 0.9208], ["Si", 0.3139, 0.0904, 0.662], ["O", 0.1502, 0.8436, 0.7068], ["O", 0.2957, 0.3084, 0.568], ["O", 0.9328, 0.7448, 0.6179], ["O", 0.6602, 0.193, 0.8079], ["Si", 0.5093, 0.2264, 0.9421], ["O", 0.8086, 0.0465, 0.8323], ["O", 0.3499, 0.3504, 0.9888], ["O", 0.016, 0.5607, 0.4857], ["O", 0.54, 0.3486, 0.9272], ["O", 0.0878, 0.94, 0.824], ["O", 0.3028, 0.1419, 0.518], ["O", 0.2363, 0.2706, 0.8573], ["O", 0.2348, 0.7034, 0.4815], ["O", 0.1851, 0.5566, 0.5339], ["O", 0.9839, 0.4875, 0.7175], ["O", 0.6672, 0.7191, 0.915], ["O", 0.9882, 0.4462, 0.6455], ["Si", 0.9848, 0.2834, 0.8032], ["O", 0.1493, 0.8787, 0.8949], ["O", 0.5826, 0.7537, 0.7681], ["O", 0.2823, 0.333, 0.4886], ["Si", 0.0955, 0.1298, 0.6704], ["O", 0.1979, 0.6626, 0.8318], ["O", 0.0347, 0.0744, 0.4757], ["Si", 0.2632, 0.8235, 0.7339], ["O", 0.069, 0.1921, 0.8171], ["O", 0.1834, 0.3456, 0.6308], ["O", 0.1666, 0.7852, 0.7725], ["O", 0.7346, 0.2771, 0.6392], ["Si", 0.2636, 0.3785, 0.881], ["O", 0.2631, 0.9742, 0.6464], ["O", 0.6623, 0.7982, 0.5626], ["O", 0.1897, 0.4737, 0.8635], ["O", 0.8153, 0.318, 0.5642], ["O", 0.0398, 0.3497, 0.7685], ["Si", 0.6375, 0.6489, 0.7476], ["O", 0.4672, 0.2811, 0.5242], ["O", 0.7929, 0.4495, 0.681], ["O", 0.6077, 0.2546, 0.5798], ["O", 0.2314, 0.3619, 0.9257], ["O", 0.8311, 0.0756, 0.4994], ["O", 0.7986, 0.4192, 0.9728], ["O", 0.9462, 0.8393, 0.6866], ["Si", 0.1784, 0.1645, 0.8404], ["O", 0.5749, 0.1378, 0.9172], ["O", 0.0769, 0.6341, 0.8922]]}, "definitions": "The barrier for holes is the channel's valence edge less the insulator's, and that for electrons is the insulator's conduction edge less the channel's. By our own rule, the glass's valence edge passes over one filled level for every 20 anions, which in oxides usually puts it 0.2 to 0.7 eV under the highest, and with nitrogen can put it further. Its conduction edge passes over up to as many empty levels that are spread over fewer than ten atoms.", "run_times": ["r²SCAN and HSE06 on the channel's crystal in our DFT code (8 atoms): 64 s on 16 vCPUs (AMD EPYC).", "melt, quench and vibrations of the glass with PET-MAD, 6 runs (117 atoms): 2,438 to 2,602 s each on 4 vCPUs (AMD EPYC).", "r²SCAN relaxation of the glass in our DFT code, 6 runs (117 atoms): 114 to 294 s each on 16 vCPUs (AMD EPYC, Intel Xeon).", "levels of the glass in our DFT code, once with HSE06 and twice with dielectric-dependent PBE0, 6 runs (117 atoms): 205 to 374 s each on 16 vCPUs (AMD EPYC, Intel Xeon).", "melt and quench of the insulator on the channel with PET-MAD, 10 runs (274 atoms): 615 to 1,414 s each on 16 vCPUs (AMD EPYC, Intel Xeon).", "r²SCAN relaxation of the stack in our DFT code, 10 runs (274 atoms): 260 to 654 s each on 16 vCPUs (AMD EPYC, Intel Xeon)."]}